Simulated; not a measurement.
{"formula": "Bi2Se3", "space_group": "R-3m", "property": "one free layer's structure and bands, and the energy to peel it off the crystal", "method": {"name": "r²SCAN+rVV10, with HSE06 for the gap that is marked so", "program": "dft", "known_error": "In our tests its exfoliation energies lay within the wide scatter of measurements for three crystals and 35% under the one measurement for a fourth, the gaps of 11 monolayers were on average a fifth narrower than tunnelling spectra give on a substrate (which itself narrows them), and the ionisation energies of three dichalcogenides were within 0.15 eV of the usual values on a substrate, so that with the narrow gaps their affinities came out 0.4 to 0.6 eV too large, while wide-gap BN's ionisation energy was 1.5 eV too small. Those tests were all without HSE06."}, "notes": ["Here k is in the reciprocal vectors of the layer's cell.", "The layer's other figures leave out spin–orbit coupling.", "The shortest contact between the crystal's layers is Se–Se.", "The layer was relaxed with about 14 Å of vacuum between its images, keeping its symmetry, and wasn't tested for distortions or unstable vibrations. Its cell is converged to about 0.3% by its stress, with any steps made between relaxations in fixed cells.", "The space group and the ground state are the bulk crystal's, as are the sizes of the errors in the later notes, though their warnings about the method hold for the layer too.", "The remaining notes are on the crystal's structure and ground state.", "Without spin–orbit coupling, the gap in r²SCAN+rVV10 of a compound of Pb, Bi or Po can be far wider than the real one, as it is in PbTe and Bi₂Te₃.", "With spin–orbit coupling a gap in r²SCAN+rVV10 is usually too narrow, so it needn't be nearer the real one than the gap without."], "caution": "Some of these results are doubtful; see the notes after them.", "structure": {"free_layer": {"layer_group_in_its_standard_setting": "p-3m1", "cell": {"a": 4.129, "b": 4.129, "gamma": 120.0}, "columns": ["element", "x", "y", "height_Å"], "atoms": [["Bi", 0.6667, 0.3333, -1.944], ["Bi", 0.3333, 0.6667, 1.944], ["Se", 0.3333, 0.6667, -3.501], ["Se", 0.0, 0.0, 0.0], ["Se", 0.6667, 0.3333, 3.501]], "relaxed_in": "r²SCAN+rVV10"}, "bulk_crystal": {"cell": {"a": 4.144, "c": 29.347}, "sites": [["Bi", "6c", 0, 0, 0.3992], ["Se", "3a", 0, 0, 0], ["Se", "6c", 0, 0, 0.2145]], "relaxed_in": "r²SCAN+rVV10", "starting_structure": "a measured one from the Crystallography Open Database"}}, "values": {"exfoliation_energy_meV_per_Å2": 18.2, "exfoliation_energy_meV_per_atom": 54, "layer_band_gap_eV": 1.21, "layer_gap_is_direct": false, "layer_least_direct_gap_eV": 1.56, "layer_valence_top_at": "a point near k = (0.19, 0.05)", "layer_conduction_bottom_at": "Γ", "layer_band_gap_hse06_eV": 1.44, "layer_band_gap_with_spin_orbit_eV": 0.6, "layer_ionisation_energy_eV": 6.2, "layer_electron_affinity_eV": 4.99, "layer_magnetic_order": "none", "layer_thickness_between_outermost_nuclei_Å": 7.0, "layer_strain_when_freed_percent": -0.4, "layer_spacing_in_the_crystal_Å": 9.78, "shortest_contact_between_layers_Å": 3.69}, "ground_state": {"method": "r²SCAN+rVV10", "program": "dft", "energy_above_hull_meV_per_atom": 0, "magnetic_order": "none"}, "notes_on_the_results": {"notes": ["Where the edges lie is less sure than the gap, since other valleys may come close.", "In HSE06, by the DFT code, at the same positions and without spin–orbit coupling, the layer's gap is 1.44 eV, indirect by 0.34 eV. The crystal's gap in HSE06 is 0.82 eV.", "In the DFT code's r²SCAN+rVV10, the layer's gap is 0.60 eV with spin–orbit coupling and 1.21 eV without."]}, "run_times": {"this_property": ["r²SCAN+rVV10 single point, 8 runs (5 atoms): from 7 s (256 k-points) to 23 s (64 k-points, cell with vacuum) on 4 vCPUs, summing to 1.7 min.", "r²SCAN+rVV10 relaxation in a fixed cell, 3 runs (5 atoms, 64 k-points, cell with vacuum): from 42 s (3 steps) to 79 s (5 steps) on 4 vCPUs, summing to 2.8 min.", "r²SCAN+rVV10 single point with band energies, 6 runs (5 atoms, 36 k-points, cell with vacuum): from 11 s (bands at 33 k-points) to 22 s (bands at 34 k-points) on 4 vCPUs, summing to 86 s.", "HSE06 single point with band energies, 2 runs (5 atoms): 66 s (98 k-points, bands at 1 k-point, cell with vacuum) and 2.9 min (121 k-points, bands at 4 k-points) on 16 vCPUs (Intel Xeon).", "r²SCAN+rVV10+SOC single point with band energies (5 atoms, 25 k-points, bands at 10 k-points, cell with vacuum): 43 s on 4 vCPUs (AMD EPYC).", "r²SCAN+rVV10+SOC single point with band energies (5 atoms, 25 k-points, with a search for the band edges, cell with vacuum): 43 s on 16 vCPUs (Intel Xeon).", "Together these used 1.7 vCPU-hours."]}}